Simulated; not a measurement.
{"formula": "SrTaSbO6", "space_group": "P-31c", "property": "band gap", "method": {"name": "HSE06, without phonons or spin–orbit coupling, but for the values that name the coupling", "program": "dft", "known_error": "In our tests on 35 oxides of early transition metals to which it gave over 4 eV, HSE06's gap was always wider than the measured one, mostly an edge of absorption, by 1.0 eV on average."}, "notes": ["The change that spin–orbit coupling makes to the gap is from HSE06 made self-consistent with it."], "values": {"band_gap_eV": 4.86, "gap_type": "indirect", "valence_top_at": "M", "conduction_bottom_at": "Γ", "least_direct_gap_eV": 4.96, "least_direct_gap_at": "Γ", "band_gap_with_spin_orbit_eV": 4.85, "least_direct_gap_with_spin_orbit_eV": 4.92}, "structure": {"cell": {"a": 5.327, "c": 10.644}, "sites": [["Sr", "2b", 0, 0, 0], ["Ta", "2c", "1/3", "2/3", 0.25], ["Sb", "2d", "2/3", "1/3", 0.25], ["O", "12i", -0.0009, 0.3811, 0.1468]], "relaxed_in": "r²SCAN", "starting_structure": "a calculated one from the Alexandria database"}, "ground_state": {"method": "r²SCAN", "program": "dft", "energy_above_hull_meV_per_atom": 54, "band_gap_eV": 3.77, "band_gap_with_spin_orbit_eV": 3.76, "magnetic_order": "none"}, "run_times": {"this_property": ["HSE06 single point (18 atoms, 32 k-points): 15 s on 16 vCPUs (AMD EPYC).", "HSE06+SOC single point (18 atoms, 32 k-points): 4.5 min on 16 vCPUs (AMD EPYC).", "Together these used 75 vCPU-minutes."]}}